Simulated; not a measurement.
{"formula": "ScWN3", "space_group": "R3c", "property": "point defect", "of": {"defect": "interstitial Sc"}, "method": {"name": "r²SCAN supercell at one k-point, searched from several starting structures in PBEsol, relaxed in VASP, given its energies by single points in our DFT code, corrected for its size, and set against HSE06's band edges", "program": "VASP 6.6.1 for the supercells' structures, with our DFT code for their energies, our DFT code for the band edges and the permittivity, and pydefect 0.10.1 for the correction", "known_error": "This sort of defect wasn't checked systematically, but donors' levels deeper than 0.1 eV were 0.4 eV from measured ones on average, and anion vacancies' 0.6 eV; formation energies were 0.5 eV off for Schottky and Frenkel pairs, nearly all in halides, and a like calculation of neutral oxygen vacancies was 0.8 eV off. All those tests but the oxygen vacancies' had VASP's energies for the supercells, and not our DFT code's. The cells weren't relaxed again in our DFT code, which would usually change the energies only slightly. A capture's relaxation and emission peak are more sensitive to that."}, "notes": ["Charges from +3 to +1 were calculated, in a supercell of 80 atoms whose images lie 10.6 Å apart. There, at one mean-value k-point, away from Γ, VASP relaxed 15 defect structures with PBEsol, and then, with r²SCAN, the best at each charge that the defect held. A relaxation stops, often at its first step in the second functional, once it is predicted to gain under 4 meV more in the first or 8 meV in the second, and that gain is counted. One that runs out of steps may have up to 50 meV left. The size correction (after Kumagai and Oba) uses a static permittivity of 23 to 90 by axis.", "The remaining notes are on the crystal's structure and ground state.", "The gap in r²SCAN is typically 20 to 30% too narrow, by our tests.", "With spin–orbit coupling a gap in r²SCAN is usually too narrow, so it needn't be nearer the real one than the gap without."], "caution": "Some of these results are doubtful; see the notes after them.", "structure": {"cell": {"a": 5.318, "c": 14.16}, "sites": [["Sc", "6a", 0, 0, 0], ["W", "6a", 0, 0, 0.2207], ["N", "18b", 0.0545, 0.3402, 0.2782]], "relaxed_in": "r²SCAN", "starting_structure": "a calculated one from the Alexandria database"}, "values": {"host_band_gap_eV": 2.44, "stable_charges": [3, 1], "further_charges_may_be_stable": true, "transition_levels": [{"charges": "+3/+1", "above_valence_band_eV": 1.92, "below_conduction_band_eV": 0.52}], "formation_energy_with_fermi_level_at_valence_band_top_eV": {"+3": -2.6, "+2": -0.46, "+1": 1.25}, "formation_energy_with_fermi_level_in_mid_gap_eV": 1.06, "growth_for_these_energies": {"chemical_potentials_from_elements_at_0_K_eV": {"Sc": -4.36}, "in_equilibrium_with": ["the phases into which the crystal would decompose, in its place", "solid ScN from the Materials Project"]}, "capture_of_a_carrier": {"charge_before": 1, "captures": "hole", "zero_phonon_line_eV": 1.7, "relaxation_energy_eV": 0.44, "mean_phonon_energy_meV": 54, "huang_rhys_factor": null, "classical_barrier_to_nonradiative_capture_eV": null, "emission_peak_if_radiative_eV": 1.26, "emission_width_at_300_K_eV": 0.41}}, "ground_state": {"method": "r²SCAN", "program": "our DFT code", "energy_above_hull_meV_per_atom": 49, "magnetic_order": "none"}, "notes_on_the_results": {"notes": ["Aligned by the mean electrostatic potential, HSE06's valence-band top lies 0.42 eV below r²SCAN's, and its conduction-band bottom 0.27 eV above r²SCAN's, whose gap is 1.75 eV with the supercell's settings. These values leave out spin–orbit coupling, which narrows the ground state's gap by 0.11 eV. Unless it is said below, a deep level stays put while those edges move, so its depth changes by that edge's shift.", "The formation energies and levels are from single points in our DFT code with r²SCAN, at the same k-point, on the structures that VASP relaxed: the perfect cell's and the defect's at charges of +3, +2 and +1. The elements' energies are our DFT code's too, as the chemical potentials are. The structures, the spins, the orbitals that decide which states count, the band masses and the relaxation that follows a capture are VASP's. So are r²SCAN's own gap and band edges above.", "The level (+3/+1) takes more than one electron at once (negative U), and there the charge +2 lies 0.22 eV higher.", "At a charge of +3, it has 6 N at 2.08 to 2.25 Å and 1 Sc at 2.52 Å, and one W atom has moved 0.7 Å away from it. At a charge of +1, it has 6 N at 2.08 to 2.31 Å, and one W atom has moved 3.1 Å away from it.", "By these energies the crystal can't form from N₂ at 1000 K and 1 bar (−1.03 eV for N), so, of the growths that its competing phases allow, the one that needs the least of that gas is taken, whether or not it is the best. These energies put the crystal 48 meV per atom above its competing phases of other formulas, so it is taken as level with them, which narrows the chemical potentials' range or fixes them. From its element at 0 K, whatever else that would form, it costs 4.36 eV less.", "At a charge of +1 the defect can capture a hole from the valence-band top, which frees 1.70 eV. The atoms then move, and give 0.44 eV to phonons, so the emission peaks at 1.26 eV. Of that relaxation, 0.14 eV is the correction for the cell's size, mostly for the ions' polarisation beyond it. The motion and its forces are only those within the cell. By the forces that set off that motion, the phonons' mean energy is 54 meV. That makes the band 0.36 eV wide at half its height in the cold, and 0.41 eV at 300 K. The classical barrier to capture and the Huang–Rhys factor are too sensitive to the small forces that were left on the initial structure to be given. Any error in HSE06's gap passes into these energies. This capture is at the level (+2/+1), 1.70 eV above the valence-band top and 0.74 eV below the conduction-band bottom. That isn't among the levels above, since the state at a charge of +2 misses being stable by 0.22 eV where it comes nearest. In that state, with one unpaired electron, it has 6 N at 2.08 to 2.32 Å, and one W atom has moved 3.0 Å away from it. Stiff modes rule the phonons' mean energy, so a Huang–Rhys factor made from it would be a lower bound. In our tests in GaN, this method's emission peaks were 0.15 to 0.9 eV too low.", "Where Sc has a partly filled d or f shell, its levels are less sure, since r²SCAN misplaces such a shell. No run was made at a negative charge, since the search stops where PBEsol shows no level of the defect's own for more electrons, so such a state isn't ruled out. At charges of +3 and +1, seven of the structures began with this Sc exchanged with a nearby W. Low-lying results were relaxed at neighbouring charges too. The promising ones were relaxed with r²SCAN too, and were to count only where they lay over 0.05 eV below the best other structure. In VASP's runs with r²SCAN, those led to a lower structure than the rest of the search did, by 0.36 eV at +2 and 1.05 eV at +1. At +2 and +1 this Sc has taken the place of one W, and lies 0.03 Å from that site. So the defect is there really Sc on W's site, with an interstitial W 3.01 to 3.07 Å away. At +1 that W has 6 N at 1.93 to 2.26 Å. No barrier between the forms was calculated, so a higher one may persist, with other levels. With a shallow or a trapped carrier, the defect keeps the form that it has at the charge which binds that carrier. Not every stable charge has that form, and a level between two forms holds only in equilibrium, since the atoms have to change places. Once this Sc has the site of one W, and that atom lies about 3.4 Å away or more, the two are taken as separate defects, and aren't counted here. Those may together cost less.", "No charge more negative than +1 was calculated. The defect may rearrange again to take more carriers, so which of those are stable isn't known.", "These numbers aren't settled, and are only for information. With the Fermi level at the valence-band top, the formation energy came out at 3.69 eV at a charge of 0. Counted from the valence-band top, the runs put the level (+1/0) at 2.44 eV.", "With the Fermi level less than 0.87 eV above the valence-band top its energy is below zero, so it would form until it had pushed the Fermi level back.", "Each charge's spin was chosen at a k-point that splits degenerate levels, and in PBEsol unless another came close there, so a higher one may be the true one. Only its likeliest places were calculated, so a lower one may have been missed. Only the nearest neighbours are listed, so longer bonds may be left out. HSE06 often makes so wide a gap too narrow, by a few tenths of an eV or, in the widest, by over 2 eV, so levels may lie further from one edge or both than is given, and one just inside the true gap may be missed. The edges' error also passes into the formation energies of charged states, and of those with a shallow or localised carrier."]}, "run_times": {"this_property": ["Our DFT code, r²SCAN single point (10 atoms, 108 k-points): 9 s on 4 vCPUs (AMD EPYC).", "Our DFT code, HSE06 single point with band energies (10 atoms, 108 k-points, bands at 4 k-points): 41 s on 16 vCPUs (AMD EPYC).", "Our DFT code, r²SCAN single point with band energies (10 atoms, 196 k-points, bands at 4 k-points): 10 s on 4 vCPUs (AMD EPYC).", "Our DFT code, r²SCAN DFPT Γ-point phonons, permittivity and Born charges with their ground state (10 atoms, 5×5×5 k-mesh, further k-points of its own for the field's response): 23 s on 16 vCPUs (AMD EPYC).", "pydefect, finite-size charge corrections, 22 runs: 2 to 4 s each on 4 vCPUs, summing to 55 s.", "Our DFT code, r²SCAN single point, 4 runs (1 k-point): from 27 s (81 atoms, charged cell) to 58 s (81 atoms, spin-polarised, charged cell) on 4 vCPUs (Intel Xeon), summing to 2.5 min.", "Its runs, timed or not, include those on the perfect crystal, and any on an element, but not those behind its hull of competing phases."]}}